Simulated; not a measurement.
{"formula": "Tc3NiP4", "space_group": "Pm", "property": "relaxed structure and formation energy", "method": {"name": "r²SCAN", "program": "dft", "known_error": "On compounds other than oxides and halides in our tests, it missed measured formation enthalpies by 0.06 eV per atom and volumes by 1.6% on average. Its competing phases and elements may have used any of our builds. Put on one zero, their energies agreed within 0.13 meV per atom in nine of ten, but about one magnetic run in fifty ended in another state."}, "notes": ["A learned potential took the relaxation's first steps, and DFT finished it. No distortion of lower symmetry was looked for, except any that an order of spins or orbitals brings, so the crystal may be unstable against one.", "The hull is built from a list of measured and predicted phases of these elements, in the same method. Most of those were relaxed by a learned potential and then loosely by DFT, which in a few left the potential's cell as it was.", "In our tests the cohesive energies of 22 transition metals missed by 0.4 eV per atom on average, and a compound carries its elements' errors in proportion.", "The density takes Tc's mass number as 98.", "The states at the Fermi level are averaged over about 0.1 eV.", "A label such as Tc1 counts that element's sites, in the structure's order.", "The formation energy is relative to hcp Tc, ferromagnetic fcc Ni and black P (measured enthalpies usually start from red P or else from white P, which lies higher).", "Our list of phases has no other structure of this formula, so none was compared.", "Technetium has no stable isotope, so this crystal is radioactive."], "values": {"formation_energy_eV_per_atom": -0.631, "energy_above_hull_meV_per_atom": 0, "cohesive_energy_eV_per_atom": 5.25, "band_gap_eV": 0.0, "states_at_fermi_level_per_eV_per_atom": 0.23, "unenhanced_sommerfeld_coefficient_mJ_per_K2_per_mol_of_atoms": 0.54, "density_g_per_cm3": 7.47, "volume_Å3_per_atom": 13.23, "magnetic_order": "none", "dimensions_of_bonding": 3, "is_polar": true, "nearest_neighbours_Å": {"Ni–P": 2.28, "Tc–P": 2.32}, "neighbours": {"Tc1": "6 P at 2.36 to 2.50 Å and 6 Tc at 2.86 to 3.11 Å [TcP₆ octahedron, angles 68 to 108°]", "Tc2 and Tc3": "6 P at 2.32 to 2.51 Å, 4 Tc at 2.86 to 3.11 Å and 2 Ni at 2.80 to 2.97 Å [TcP₆ octahedron, angles 68 to 107°]", "Ni": "6 P (2 at 2.28, 2 at 2.39 and 2 at 2.52 Å) and 4 Tc (1 at 2.80, 1 at 2.83 and 2 at 2.97 Å) [NiP₆ octahedron, uneven bonds, angles 73 to 102°]", "P1": "2 Ni at 2.28 Å, 4 Tc (1 at 2.36, 2 at 2.46 and 1 at 2.51 Å) and 2 P at 2.77 Å", "P2": "4 Tc (1 at 2.32, 2 at 2.37 and 1 at 2.50 Å), 2 Ni at 2.52 Å and 2 P at 2.76 Å", "P3 and P4": "1 Ni at 2.39 Å, 5 Tc at 2.39 to 2.45 Å and 2 P at 2.76 to 2.77 Å"}, "shortest_distances_of_other_pairs_Å": {"Ni–Ni": 3.11}, "lowest_mixture_of_other_formulas": [{"formula": "TcP", "space_group": "Pnma", "share_of_atoms": 0.5, "formation_energy_eV_per_atom": -0.633, "structure_is_by_analogy": true}, {"formula": "Tc2P3", "space_group": "C2/m", "share_of_atoms": 0.312, "formation_energy_eV_per_atom": -0.598, "structure_is_from": "the Materials Project"}, {"formula": "Ni2P", "space_group": "Fm-3m", "share_of_atoms": 0.188, "formation_energy_eV_per_atom": -0.524, "structure_is_from": "Alexandria"}], "energy_above_that_mixture_meV_per_atom": -30}, "structure": {"cell": {"a": 5.55, "b": 3.114, "c": 6.125, "beta": 89.76}, "sites": [["Tc", "1a", 0, 0, 0], ["Tc", "1a", 0.4991, 0, 0.8831], ["Tc", "1b", 0.0057, 0.5, 0.3957], ["Ni", "1b", 0.5024, 0.5, 0.4702], ["P", "1a", 0.3148, 0, 0.2588], ["P", "1a", 0.8115, 0, 0.6304], ["P", "1b", 0.1994, 0.5, 0.7493], ["P", "1b", 0.6988, 0.5, 0.1225]], "relaxed_in": "r²SCAN", "before_relaxation": {"source": "a calculated one, made by putting other elements into a structure from the Materials Project or the Crystallography Open Database and relaxing it with the learned potential PET-OMat", "space_group": "Pm", "cell": {"a": 5.594, "b": 3.11, "c": 6.149, "beta": 91.04}, "sites": [["Tc", "1a", 0, 0, 0], ["Tc", "1a", 0.498, 0, 0.8836], ["Tc", "1b", 0.0095, 0.5, 0.3979], ["Ni", "1b", 0.5088, 0.5, 0.4752], ["P", "1a", 0.3176, 0, 0.2599], ["P", "1a", 0.8096, 0, 0.6311], ["P", "1b", 0.1967, 0.5, 0.7527], ["P", "1b", 0.6986, 0.5, 0.123]]}}, "notes_on_the_results": {"notes": ["Through its 6 P, Tc1 shares faces with 2 Tc, edges with 6 Tc, and corners with 4 Tc (Tc–P–Tc 120 to 123°) and 8 Ni. Through its 6 P, Tc2 shares faces with 2 Tc, edges with 2 Tc and 4 Ni, and corners with 12 Tc (Tc–P–Tc 120 to 139°). Through its 6 P, Tc3 shares faces with 2 Ni, edges with 6 Tc, and corners with 8 Tc (Tc–P–Tc 126 to 139°) and 4 Ni. Through its 6 P, Ni shares faces with 2 Tc, edges with 4 Tc and 2 Ni, and corners with 12 Tc.", "The Ni₂P in the mixture lies 33 meV per atom below a measured form, which is in space group P-62m (COD 1537576).", "The relaxed crystal is itself among the listed phases, one built by analogy with a form of Cr₃NiP₄.", "No lower state came from starting with parallel spins."]}, "run_times": {"relaxation_and_ground_state": ["r²SCAN single point, 5 runs (8 atoms): from 7 s (288 k-points, light settings) to 93 s (768 k-points) on 4 vCPUs, summing to 2.4 min.", "r²SCAN relaxation (8 atoms, 360 k-points, 7 steps): 36 s on 4 vCPUs (Intel Xeon 6975P-C).", "r²SCAN single point with band energies (8 atoms, 420 k-points, bands at 540 k-points): 50 s on 4 vCPUs (Intel Xeon 6975P-C).", "Together these used 15 vCPU-minutes."]}}